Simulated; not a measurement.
{"defect": "a dangling bond on Si, backed by three O", "passivant": "P in place of the Si", "place": "3.2 Å into the amorphous SiO₂ from interface 2, strained Si₀.₅Ge₀.₅(001) under SiO₂", "stack": "SiO₂ on strained Si₀.₅Ge₀.₅(001)", "series": ["one dangling bond's passivants (at H113, a dangling bond on Si, backed by three O) in a stack of SiO₂ on strained Si₀.₅Ge₀.₅(001), by the passivant", "P in place of the Si on the dangling bonds in a stack of SiO₂ on strained Si₀.₅Ge₀.₅(001)", "P in place of the X (X is the site's own atom), at the dangling bond that H113 leaves in a stack of SiO₂ on Si(001) (model 3), and in stacks of the same bonding, by the channel's share of Ge"], "model": "The clean cell has 208 atoms and is 10.9 × 10.9 Å in the plane. It repeats 18 Å of Si₀.₅Ge₀.₅ and 12 Å of amorphous SiO₂, with no vacuum. In the plane the Si₀.₅Ge₀.₅ has r²SCAN's lattice constant of Si (a = 5.444 Å). The alloy is ordered, but its atoms that bond to the film's anions are all Si, and so are those that bear H. Its band edges are those of a 16-atom cell, which in r²SCAN lay within 0.06 eV (about 10% of the gap) of the mean of six random 64-atom ones. The film is one small, fully bonded network of about 2.2 g/cm³, which stands in for the glass. The channel's atoms with one, two and three bonds to O number 2, 5 and 2 at interface 1, and 2, 5 and 0 at interface 2. The cell has the bonds of a model of SiO₂ on Si(001). That is one of 48 networks that were annealed by switching bonds under a model of springs, with six H atoms on chosen sorts of site. The learned potential PET-MAD relaxed the lowest, and r²SCAN chose among eight for a low energy, a clean gap, a small field in the channel and a usual density. The cell was aged until 47 anneals and pushes with PET-MAD proposed nothing that r²SCAN put 0.01 eV lower. r²SCAN then relaxed its atoms and its period. A real interface has many local structures, and this is only one. The disorder of so small a cell leaves a built-in field of about 0.5 V/nm in the film, in HSE06, which shifts its levels with depth.", "method": "Plane-wave PAW DFT in our DFT code, with waves that fade out about a cutoff of 510 eV and end at 561, the one k-point (¼, ¼, ¼) and 0.01 eV of Gaussian smearing. The meta-GGA r²SCAN and the screened hybrid HSE06 each relaxed all the atoms, at a fixed lattice. The learned potential PET-MAD, which knows no charge, relaxed 22 starts of the bare defect and 13 with the passivant, and proposed their forms. Rough neutral single points, and then the relaxed states' orbitals, suggested which charges could be stable with the Fermi level between about -1.6 and 2.5 eV on HSE06's scale below. No charge past ±4 was tried, nor past ±2 in a cell that differs from the clean one only by an O atom or an added H. r²SCAN relaxed the likeliest forms, and any that were built by rule, with the charge +1, 0 or −1 when bare and 0 or −2 with the passivant. HSE06 relaxed the lowest of them, and further starts. Each charge's lowest state was then solved again with a free spin and a search for lower electronic states. A charge counts only if it stays at the defect, and its periodic images are removed by this study's own solution of Komsa and Pasquarello's model for layered dielectrics. The single points are only of the charges that HSE06 holds. So small a cell can't show a shallow level. A layer's band edges are calculated apart, in the same functional on a k-mesh, and lined up by the potential at its inner atoms. They are the bulk material's, and lack a thin layer's confinement, though a monolayer's are those of the lone sheet. A crystal's have r²SCAN's shift from spin–orbit coupling, which nothing else has, and a glass's lie in the tails of its bands. No energy has vibrations or temperature.", "known_errors": "Against 10 measured activation energies of H₂'s reaction with dangling bonds and of the H's loss, with zero-point terms, HSE06 was 0.35 eV off on average (16% of their size). That missed our marks, but beat predicting no change between like cases. The others' mean misses were: HISS 0.36 eV (17%), r²SCAN 0.39 eV (18%). At the Si and Ge of a channel, its barriers counted from H₂ in the gas were on average 0.33 eV too low (21%), and its energies to free an H atom 0.48 eV too high (18%). Some of the measured barriers count from H₂ dissolved in the oxide, which could move that first error by 0.1 eV (6%) either way. Those are all in Si, SiGe, SiC or SiO₂, and no other material's, passivant's or step's energy was checked. r²SCAN's anharmonic X–H stretches were on average 2.6% from 12 measured ones, some of them on free surfaces. That failed our check, as it did no better between like cases than predicting no change. Against 10 measured levels of dangling bonds at Si and SiC under SiO₂, HSE06 was 0.58 eV off on average (28% of the gap). That failed our check, as it did no better between like cases than predicting no change. On Si its +1/0 levels were on average 0.31 eV too low (28%), and its 0/−1 levels 0.13 eV too high (12%). On SiC those of a C adatom over a second-layer C, which may not be the measured centre, were 2.01 eV too high (62%). Against 46 measured levels of main-group defects in bulk crystals, placed in the middle of such stacks' channels, HSE06 gave a value for 43, and was 0.13 eV off on average (7% of the gap). That missed our marks, but beat predicting no change between like cases. Against 24 measured levels of transition metals placed likewise, HSE06 was 0.18 eV off on average (13% of the gap). That passed our check. Against 9 measured levels in insulators, which are less surely assigned, HSE06 gave a value for 7, and was 0.54 eV off on average (8% of the insulator's calculated gap), mostly too low. That missed our marks, but beat predicting no change between like cases. Against 36 measured valence offsets at insulators, HSE06 was 0.73 eV off on average (36% of their size), mostly too low. That missed our marks, but beat predicting no change between like cases. HSE06's isotropic hyperfine couplings were a median of 22% from 9 measured ones. That missed our marks, but beat predicting no change between like cases. This stack's HSE06 barrier for electrons from Si₀.₅Ge₀.₅ into amorphous SiO₂, as a mean over its interfaces, is 0.70 eV (23%) under one laboratory's measurement. A 4×4 k-mesh moved r²SCAN's formation energies of seven defects by up to 0.03 eV (about 1%) in a stack on Si that is 12 Å wide, and a Si vacancy's by 0.18 eV (about 5%) in one of 11 Å. The search for forms had one round unless the method says two, and it can miss a lower one, above all in a glass. After one round, a harder search put some charge over 0.1 eV lower in r²SCAN in 18 of 70 random defects, by 0.55 eV on average (19% of those formation energies) and up to 1.3. After two, a third round did so in 8 of 50 others, by 0.47 eV on average (23% of those formation energies) and up to 1.0. A state with fewer than two unpaired electrons had our DFT code's light search for lower electronic states, and its standard one lowered none of 180 such states. In 139 defects, VASP's r²SCAN levels on the same structures differed by 0.02 eV on average (0.8% of the first layer's HSE06 gap). In 73 cases drawn at random, a wider search from another seed found a passivated form over 0.1 eV lower in r²SCAN for 21, by up to 3.44 eV (74% of its binding energy). In 69 cases, VASP's r²SCAN binding energy on the same structures differed by 0.03 eV on average (0.5%).", "notes": ["Bare: The defect may have further levels in its own layer's wider gap, since a charge whose orbital lies in the bands of Si₀.₅Ge₀.₅ can't be kept on it here.", "Bare: At a level outside the gap of Si₀.₅Ge₀.₅, one of the two charges would in time give its carrier to those bands. It stays at the defect here, since this thin cell's gap is wider or its own atoms hold it.", "With the passivant: Other charges were tried only in r²SCAN, which gave none that HSE06 took up. This cell can't show a shallow level.", "With the passivant: The defect may have further levels in its own layer's wider gap, since a charge whose orbital lies in the bands of Si₀.₅Ge₀.₅ can't be kept on it here."], "conventions": "Edges, levels and orbitals count from each functional's own valence edge of Si₀.₅Ge₀.₅, where that layer comes nearest to the bare defect. A built-in field makes that edge vary with depth, which moves any energy that changes the charge. A binding energy is what it takes to remove the passivant, and a reaction energy is negative where passivation gives energy off. A solid element has its r²SCAN structure, a dense k-mesh, and no spin unless it's Cr, Mn, Fe, Co or Ni. An energy at an edge or at mid-gap has the Fermi level there in Si₀.₅Ge₀.₅, and each defect in its lowest held charge. Atoms keep their numbers in the clean stack, added ones follow those, and z runs across the layers. Each near atom is at its periodic image nearest the defect, so a bond may cross the cell's edge. An IAO charge is an atom's charge in our DFT code's intrinsic atomic orbitals.", "band_edges_eV": {"HSE06": {"Si₀.₅Ge₀.₅": {"valence": 0.0, "conduction": 0.74}, "amorphous SiO₂": {"valence": -4.48, "conduction": 2.99}}, "HISS": {"Si₀.₅Ge₀.₅": {"valence": 0.0, "conduction": 0.98}, "amorphous SiO₂": {"valence": -5.02, "conduction": 3.53}}, "TASK": {"Si₀.₅Ge₀.₅": {"valence": 0.0, "conduction": 0.72}, "amorphous SiO₂": {"valence": -4.24, "conduction": 4.25}}, "r²SCAN": {"Si₀.₅Ge₀.₅": {"valence": 0.0, "conduction": 0.42}, "amorphous SiO₂": {"valence": -3.85, "conduction": 2.51}}, "G₀W₀ from HSE06, in the bulk crystal, on HSE06's scale, with no like correction to the defect's levels": {"known_error": "G₀W₀'s edges aren't shown to be better than the hybrids'. It has no vertex terms or vibrations, its gap of Si is 1.41 eV, or 26% over the 1.12 measured at room temperature, and a start from r²SCAN made seven crystals' gaps 6 to 15% narrower.", "Si₀.₅Ge₀.₅": {"valence": -0.55, "conduction": 0.43}}}, "reaction_energy_at_mid-gap_eV": {"exchanging atoms with black P and Si": {"HSE06": 0.84, "HISS": 1.0, "r²SCAN": 1.07}}, "effect on the gap of Si₀.₅Ge₀.₅": {"bare, it is neutral across the gap; with the passivant, it is neutral across the gap": ["HSE06", "HISS", "r²SCAN"]}, "lowest_held_charges_as_the_Fermi_level_rises_through_that_gap": {"bare": {"HSE06": ["0"], "HISS": ["0"], "TASK": ["0"], "r²SCAN": ["0"]}, "passivated": {"HSE06": ["0"], "HISS": ["0"], "r²SCAN": ["0"]}}, "charge_transition_levels_eV": {"bare": {"+1/0": {"HSE06": -0.44, "HISS": -0.28, "TASK": -0.66, "r²SCAN": -0.76}, "0/−1": {"HSE06": 0.96, "HISS": 1.35, "TASK": 1.12, "r²SCAN": 0.74}}, "passivated": "No deep level was found."}, "agreement_of_the_functionals": {"all_give_the_reaction_with_the_elements_one_sign": true, "all_give_one_effect_on_the_gap": true}, "bare_at_mid-gap_in_HSE06": [{"charge": "0", "net_spin_moment_mu_B": 1, "atoms": [{"atom": "Si112", "bonds_angstrom": {"O195": 1.63, "O199": 1.636, "O151": 1.637}, "bond_angles_degrees": [106.3, 109.7, 111.7], "iao_charge": 1.4, "iao_charge_in_the_clean_stack": 1.59}], "largest_move_of_a_host_atom_angstrom": {"within 5 Å": 1.03, "beyond": 0.07}, "hirshfeld_spins": {"Si112": 0.63}, "hyperfine_couplings_MHz": [{"atom": "Si112", "isotope": "Si-29", "isotropic": -1135.4, "principal_values": [-1249.5, -1078.5, -1078.2]}, {"atom": "O151", "isotope": "O-17", "isotropic": -72.7, "principal_values": [-92.8, -63.1, -62.2]}, {"atom": "O199", "isotope": "O-17", "isotropic": -67.7, "principal_values": [-91.0, -56.7, -55.4]}, {"atom": "O195", "isotope": "O-17", "isotropic": -53.9, "principal_values": [-80.0, -41.4, -40.3]}], "localised_orbitals": [{"eV": -1.24, "spin": "up", "filling": 1.0, "share_on_the_near_atoms": 0.64, "largest_shares": {"Si112": 0.37, "O195": 0.07, "O199": 0.06}}], "included_correction_for_periodic_images_eV": 0.0}], "passivated_in_HSE06": [{"charge": "0", "net_spin_moment_mu_B": 0, "atoms": [{"atom": "P209", "bonds_angstrom": {"O195": 1.616, "O199": 1.626, "O151": 1.647}, "bond_angles_degrees": [97.1, 99.6, 101.1], "iao_charge": 1.31}], "new_bonds_angstrom": {"O151–P209": 1.65, "O195–P209": 1.62, "O199–P209": 1.63}, "largest_move_of_a_host_atom_angstrom": {"within 5 Å": 0.17, "beyond": 0.07}, "localised_orbitals": [{"eV": -2.46, "spin": "both", "filling": 1.0, "share_on_the_near_atoms": 0.4, "largest_shares": {"P209": 0.22, "O199": 0.05, "O151": 0.05, "O195": 0.05}}], "included_correction_for_periodic_images_eV": 0.0, "near_atoms_angstrom": {"P209": [0.0, 0.0, 0.0], "O195": [-0.83, -0.98, -0.98], "O199": [-1.11, 0.22, 1.17], "O151": [0.96, -1.15, 0.68], "Si130": [2.29, -1.89, 0.09], "Si121": [-1.53, -1.5, -2.34], "Si129": [-2.0, 1.13, 2.19], "O143": [3.2, -0.72, -0.59], "O164": [1.83, -2.99, -1.0], "O145": [-1.41, -0.4, -3.51], "O189": [-2.68, 2.44, 1.49], "O154": [-1.11, 1.6, 3.44], "O176": [-3.06, -1.79, -2.01], "O147": [-0.87, -2.86, -2.87], "O178": [0.91, 3.94, 1.04], "O160": [-0.79, -2.87, 2.98], "O161": [2.89, 0.65, 3.01]}}], "charges_tried_and_not_held_with_the_passivant": {"r²SCAN": {"−2": "an electron lay in the stack's own empty states, wholly or in part"}}, "run_times": ["r²SCAN relaxation in our DFT code, 11 runs (207 to 208 atoms): 57 to 346 s each on 16 vCPUs (AMD EPYC, Intel Xeon).", "search of the defect's forms with the learned potential PET-MAD, 2 runs (207 atoms): 209 to 403 s each on 16 vCPUs (AMD EPYC).", "r²SCAN single point with a search for lower states in our DFT code, 5 runs (207 to 208 atoms): 107 to 174 s each on 16 vCPUs (AMD EPYC, Intel Xeon).", "r²SCAN rough single points on the proposed forms in our DFT code, 4 runs (207 atoms): 37 to 120 s each on 16 vCPUs (AMD EPYC, AMD EPYC 9755).", "HSE06 relaxation in our DFT code, 2 runs (207 to 208 atoms): 273 to 292 s each on 16 vCPUs (AMD EPYC).", "HSE06 single point with a search for lower states in our DFT code, 4 runs (207 to 208 atoms): 31 to 37 s each on one H200.", "HSE06 relaxation in our DFT code, 3 runs (207 atoms): 14 to 21 s each on one H200.", "HISS single point with a search for lower states in our DFT code, 3 runs (207 atoms): 53 to 61 s each on one H200.", "HISS single point with a search for lower states in our DFT code (208 atoms): 64 s on one H100.", "TASK single point with a search for lower states in our DFT code, 4 runs (207 to 208 atoms): 99 to 246 s each on 16 vCPUs (AMD EPYC, Intel Xeon).", "HSE06 single point with a search for lower states in our DFT code (207 atoms): 1,887 s on 32 vCPUs (Intel Xeon).", "HISS single point with a search for lower states in our DFT code (207 atoms): 592 s on 32 vCPUs (AMD EPYC)."]}